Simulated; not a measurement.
{"series": "CH2CHO* → CH2CO* + H*, on the clean faces of conductors", "what_changes": "the face", "about": "These values are gathered from the members' own records, and the series may have further members that aren't given here. A pair of members is compared in the methods that have both. The methods disagree on it if two put it in opposite orders, each by more than any stated margin, and it's otherwise too close to tell if one is within that margin. Signs are counted likewise. A percentage is null where the mean size is within the margin. Agreement between methods doesn't show that they're right.", "quantities": [{"quantity": "the reaction's energy, in eV", "methods_and_checks": ["Plane-wave PAW DFT. rev-vdW-DF2 made the structures and vibrations, from starts that learned potentials proposed, and r²SCAN+rVV10, optB88-vdW and RPBE are single points on those structures. optB88-vdW is close kin to rev-vdW-DF2, so their agreement shows little, and RPBE has no dispersion, so it binds large fragments too weakly. A star marks what is adsorbed. Each fragment is alone in its cell on a clean face, where a film that grows is crowded and rough. Energies are electronic, with no zero-point energy unless they say so. Against 9 binding energies of H, O and small molecules on Ru, Rh and Ir, derived from measurements, the mean absolute error was 0.33 eV (29% of the mean size) in rev-vdW-DF2, 0.49 (43%) in r²SCAN+rVV10, 0.33 (29%) in optB88-vdW and 0.29 (25%) in RPBE. In rev-vdW-DF2, all of them were too strong. RPBE's error is mostly that of NH₃ and two alkanes, which it binds too weakly or not at all. In rev-vdW-DF2, 7 differences between them of over 0.2 eV (0.61 on average) were 25% off, and 100% had the right sign. So rev-vdW-DF2 missed our pass mark (0.2 eV and 25%, with differences under 50% off and 85% right in sign). Trends between faces are barely tested. No measured case had a halogen, a precursor or a large ligand, or was on Mo or a compound."], "members": [{"member": "Cu(111)", "rev-vdW-DF2": 0.71, "r²SCAN+rVV10": 0.86, "optB88-vdW": 0.73, "RPBE": 0.38}, {"member": "Ir(111)", "rev-vdW-DF2": -0.38, "r²SCAN+rVV10": -0.45, "optB88-vdW": -0.32, "RPBE": -0.33}, {"member": "Mo(110)", "rev-vdW-DF2": -0.27, "r²SCAN+rVV10": -0.32, "optB88-vdW": -0.28, "RPBE": -0.28}, {"member": "Pt(111)", "rev-vdW-DF2": -0.66, "r²SCAN+rVV10": -0.74, "optB88-vdW": -0.58, "RPBE": -0.67}, {"member": "Ru(0001)", "rev-vdW-DF2": -0.29, "r²SCAN+rVV10": -0.32, "optB88-vdW": -0.25, "RPBE": -0.32}], "agreement": {"margin": 0.05, "all methods but RPBE": {"on_each_member's_sign": {"agree": 5, "disagree": 0}, "on_each_pair's_order": {"agree": 8, "disagree": 0, "too_close_to_tell": 2}}, "all methods": {"on_each_member's_sign": {"agree": 5, "disagree": 0}, "on_each_pair's_order": {"agree": 7, "disagree": 0, "too_close_to_tell": 3}}, "r²SCAN+rVV10 against rev-vdW-DF2": {"on_each_member's_sign": {"agree": 5, "disagree": 0}, "on_each_pair's_order": {"agree": 9, "disagree": 0, "too_close_to_tell": 1}, "mean_difference": -0.016, "mean_absolute_difference_as_percent_of_the_mean_size": 16.5, "mean_absolute_difference_in_changes_between_members_as_percent_of_their_mean_size": 17.5}, "optB88-vdW against rev-vdW-DF2": {"on_each_member's_sign": {"agree": 5, "disagree": 0}, "on_each_pair's_order": {"agree": 8, "disagree": 0, "too_close_to_tell": 2}, "mean_difference": 0.038, "mean_absolute_difference_as_percent_of_the_mean_size": 9.1, "mean_absolute_difference_in_changes_between_members_as_percent_of_their_mean_size": 7.7}, "RPBE against rev-vdW-DF2": {"on_each_member's_sign": {"agree": 5, "disagree": 0}, "on_each_pair's_order": {"agree": 7, "disagree": 0, "too_close_to_tell": 3}, "mean_difference": -0.066, "mean_absolute_difference_as_percent_of_the_mean_size": 18.6, "mean_absolute_difference_in_changes_between_members_as_percent_of_their_mean_size": 27.4}}}, {"quantity": "the barrier, as the rise from the reactants to the highest of them, the top and the products, in eV", "methods_and_checks": ["Plane-wave PAW DFT. rev-vdW-DF2 made the structures and vibrations, from starts that learned potentials proposed, and r²SCAN+rVV10, optB88-vdW and RPBE are single points on those structures. optB88-vdW is close kin to rev-vdW-DF2, so their agreement shows little, and RPBE has no dispersion, so it binds large fragments too weakly. A star marks what is adsorbed. Each fragment is alone in its cell on a clean face, where a film that grows is crowded and rough. Energies are electronic, with no zero-point energy unless they say so. Against 15 barriers of small molecules on Ru, Rh, Ir and NiAl, derived from measurements (three are those of functionals that match molecular beams, one of them RPBE), the mean absolute error was 0.41 eV (46% of the mean size) in rev-vdW-DF2, 0.50 (55%) in r²SCAN+rVV10, 0.35 (39%) in optB88-vdW and 0.16 (18%) in RPBE. On average rev-vdW-DF2 put the 7 from the gas 0.56 eV (77%) too low, the 5 splittings on the surface 0.29 eV (31%) too low and the 3 recombinations 0.28 eV (22%) too high. In rev-vdW-DF2, 29 differences between them of over 0.2 eV (0.87 on average) were 58% off, and 86% had the right sign. So rev-vdW-DF2 missed our pass mark (0.2 eV and 25%, with differences under 50% off and 85% right in sign). RPBE met it. Trends between faces are barely tested. No measured case had a halogen, a precursor or a large ligand, or was on Mo or a silicide."], "members": [{"member": "Cu(111)", "rev-vdW-DF2": 1.08, "r²SCAN+rVV10": 1.26, "optB88-vdW": 1.12, "RPBE": 0.88}, {"member": "Ir(111)", "rev-vdW-DF2": 0.16, "r²SCAN+rVV10": 0.11, "optB88-vdW": 0.24, "RPBE": 0.21}, {"member": "Mo(110)", "rev-vdW-DF2": 0.57, "r²SCAN+rVV10": 0.58, "optB88-vdW": 0.59, "RPBE": 0.56}, {"member": "Pt(111)", "rev-vdW-DF2": 0.32, "r²SCAN+rVV10": 0.32, "optB88-vdW": 0.38, "RPBE": 0.3}, {"member": "Ru(0001)", "rev-vdW-DF2": 0.22, "r²SCAN+rVV10": 0.2, "optB88-vdW": 0.26, "RPBE": 0.16}], "agreement": {"margin": 0.05, "all methods but RPBE": {"on_each_member's_sign": {"agree": 5, "disagree": 0}, "on_each_pair's_order": {"agree": 9, "disagree": 0, "too_close_to_tell": 1}}, "all methods": {"on_each_member's_sign": {"agree": 5, "disagree": 0}, "on_each_pair's_order": {"agree": 9, "disagree": 0, "too_close_to_tell": 1}}, "r²SCAN+rVV10 against rev-vdW-DF2": {"on_each_member's_sign": {"agree": 5, "disagree": 0}, "on_each_pair's_order": {"agree": 10, "disagree": 0}, "mean_difference": 0.024, "mean_absolute_difference_as_percent_of_the_mean_size": 11.1, "mean_absolute_difference_in_changes_between_members_as_percent_of_their_mean_size": 22.4}, "optB88-vdW against rev-vdW-DF2": {"on_each_member's_sign": {"agree": 5, "disagree": 0}, "on_each_pair's_order": {"agree": 9, "disagree": 0, "too_close_to_tell": 1}, "mean_difference": 0.048, "mean_absolute_difference_as_percent_of_the_mean_size": 10.2, "mean_absolute_difference_in_changes_between_members_as_percent_of_their_mean_size": 6.4}, "RPBE against rev-vdW-DF2": {"on_each_member's_sign": {"agree": 5, "disagree": 0}, "on_each_pair's_order": {"agree": 9, "disagree": 0, "too_close_to_tell": 1}, "mean_difference": -0.048, "mean_absolute_difference_as_percent_of_the_mean_size": 14.5, "mean_absolute_difference_in_changes_between_members_as_percent_of_their_mean_size": 25.1}}}]}